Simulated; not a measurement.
{"formula": "In3Ga5", "space_group": "P4/mmm", "property": "Bader charges", "method": {"name": "r²SCAN, with Bader's analysis of the density", "program": "our DFT code", "known_error": "In our tests on over 100 crystals, our DFT code's and VASP's mean charges of an element differed by 0.01 e in the median, and by about 0.3 e at most, in perchlorates, where our DFT code's match a calculation with all the electrons."}, "notes": ["Sites are numbered by element in the order of the structure's list, and are given only where an element's atoms differ by 0.05 e or more.", "A Bader charge is not an oxidation state: in a salt it's usually smaller, and in an alloy it also counts how the atoms share the space.", "Our own script averages the atoms' charges, and gives any maximum of the density on a bond between two like atoms of a non-metal or metalloid to those atoms.", "Electrons between the atoms, as in an electride, count as an atom's unless the density has a maximum there."], "structure": {"cell": {"a": 3.153, "c": 16.977}, "sites": [["In", "1a", 0, 0, 0], ["In", "2h", 0.5, 0.5, 0.1528], ["Ga", "1b", 0, 0, 0.5], ["Ga", "2g", 0, 0, 0.2847], ["Ga", "2h", 0.5, 0.5, 0.3928]], "relaxed_in": "r²SCAN", "starting_structure": "a calculated one from the Alexandria database"}, "values": {"mean_charges_e": {"In": 0.04, "Ga": -0.03}, "charges_of_unlike_sites_e": {"In1": 0.01, "In2": 0.06}, "mean_basin_volumes_Å3": {"In": 24.9, "Ga": 18.8}}, "ground_state": {"method": "r²SCAN", "program": "our DFT code", "energy_above_hull_meV_per_atom": 107, "magnetic_order": "none"}, "notes_on_the_results": {"notes": ["The remaining notes are on the crystal's structure and ground state.", "The crystal's relaxation began in space group Cmmm with 8 atoms in the primitive cell, and ended within 0.03 Å of the higher symmetry of space group P4/mmm."]}, "run_times": {"this_property": ["Our DFT code, r²SCAN single point with Bader charges (8 atoms, 484 k-points): 9 s on 4 vCPUs (AMD EPYC)."]}}